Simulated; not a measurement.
{"subject": "A step of wet etching: the Si–C bond of Si(OH)F₂–CH₃, attacked in water by HO₂⁻, as an oxidant, with 3 further water molecules", "context": "The cluster is a free molecule that stands for one site of a low-k organosilicate, with no lattice to hold it. The etchant is met in the SC-1 clean. Clusters and etchants are crossed systematically, so this needn't be a workable etch, and one step's rate isn't a film's etch rate.", "cluster_smiles": "O[Si:1](F)(F)[CH3:2]", "etchant_smiles": "[O-:3][OH:4]", "numbered_atoms": "1 is the centre, 2 leaves it, and 3 or an atom like it attacks, and parts from 4. Protons on N, O, S and halogens are free to move, so the names are of the starting forms.", "total_charge": -1, "method": {"search": "A learned potential (OrbMol-v2), with a correction for the solvent that we fitted to DFT, searched at random for the complexes, intermediates and saddles, with protons passing directly or by way of the other molecules. It kept only paths on which the named etchant breaks the named bond, though a water may bind the centre too, and which leave the cluster's other bonds whole. So an attack by another of the molecules, on another bond or on a capping group may be faster. Most of that search ran on a quicker network that we taught to copy the potential, which then refined the lowest. All structures are closed shells, so no path by way of radicals, or of the solid's own electrons and holes, was searched.", "structures_and_vibrations": "B3LYP-D4 in PySCF, in a C-PCM continuum of water with SMD's radii (but at least 2 Å for metals), then converged the lowest candidates, followed each saddle downhill to both its ends by relaxations in short steps, and gave the vibrations, by differences of its forces. Its basis is def2-SVP on H to F, and def2-TZVP on heavier atoms without the main groups' f functions, with diffuse functions on N, chalcogens and halogens. Every structure, vibration and energy here is from DFT or beyond. ", "energies": "Final energies are single points by PySCF, in the def2-TZVPD basis with density fitting, in SMD's continuum of water at 25 °C, with SMD18's radii for Br and I and at least 2 Å for each metal. Elements past Kr have def2's scalar-relativistic core potentials, and there is no other relativity, no spin–orbit coupling and no counterpoise correction. The second continuum is C-PCM, with 1.2 times the van der Waals radii (1.32 Å for H, and at least 2.4 Å for metals) and no surface tensions. The values in a vacuum are on the same structures. There most ions with two or more negative charges don't bind their last electrons, which only the basis holds in. CCSD(T) is a composite estimate of its basis limit in a vacuum, with ωB97M-V's solvation energy added: Hartree–Fock in quadruple zeta, MP2's correlation extrapolated from triple and quadruple zeta (both by PySCF), and Psi4's DLPNO-CCSD(T) less its local MP2 in triple zeta, with its normal cut-offs, but for a tight one on pairs and looser ones on triples. The bases are jun-cc-pV(n+d)Z for H, B to F and Al to Cl, cc-pwCVnZ for the d block, and aug-cc-pwCVnZ less its highest diffuse shell for the heavier p block, with core potentials from Cu on. The d block's outer cores and the heavier p block's d shells are correlated, and other cores are frozen. On 14 small reactions of ours, the local approximation was 0.014 eV (0.6% of their mean size) from canonical CCSD(T) on average, and at most 0.04 eV (3%), and bound every complex a little too weakly.", "charges_and_bond_orders": "Charges, Wiberg's bond orders (both in intrinsic atomic orbitals) and frontier levels are ωB97M-V's in SMD. Atoms are numbered by their lines in that point's own structure, and angles are in degrees.", "free_energies": "A free energy adds to each method's energy the zero-point and thermal terms of a rigid rotor and harmonic oscillator, with Grimme's free-rotor entropy for soft modes, at 1 mol/L. Each state is the lowest arrangement that was found for it, with no symmetry number or entropy of conformers, so values are for one bond. Changes of conformer and of hydrogen bonds, the moves of protons away from an intermediate's centre or within the reactants' and products' complexes, and a metal's uptake of water are all taken to be fast.", "barriers_and_rates": "The barrier is the largest rise in free energy along the path, from the separate reactants, their complex, or any intermediate that is reached before that rise's top. B3LYP-D4, with estimated thermal terms, judges which minima off the path are so reached. But where such a minimum seemed deep enough to raise the barrier, and its way in lay within about 30 kJ/mol of that top, ωB97M-V at 25 °C settles it for all methods. Every method's barrier is along the path that is lowest by ωB97M-V, which needn't be its own lowest. Rates are Eyring's, with no tunnelling or recrossing. The continuum is that of pure water at 25 °C at every temperature, which is a rough stand-in for a hot or concentrated bath, and its own entropy is counted in the energy. Bringing molecules together costs a gas's entropy here, so a barrier from the separate reactants probably grows too fast with temperature, by roughly 15 kJ/mol in 100 K, and these rates give no reliable activation energy."}, "known_errors": "These calculations missed their check against measurements, in every method. On 31 measured rates of molecules in water, ωB97M-V's barriers are 13 kJ/mol (17%) off on average, which is over a hundredfold in rate. It orders 49 of 53 clearly different pairs of molecules' rates rightly, but its differences are about as far off as the measured ones are large. Against 19 etch rates of Si, Ge and their compounds, each taken as one site's barrier, it's 27 kJ/mol (30%) off, and orders only 16 of 21 clear pairs rightly, so it doesn't predict selectivities. Its 22 activation energies are 30 kJ/mol (51%) too low on average. No molecule tested an oxidation, fluoride's attack on Si, or any bond of Si or Ge but Si–O, and nothing tested HfO₂, ZrO₂, a low-k film or any III–V compound but AlN. In our oxidations by peroxides, ωB97M-V is on average 14 kJ/mol (about 12% of the barrier) above CCSD(T) at 100 highest saddles whose O–O is over 1.7 Å, by up to 49, but on average level with it at 292 shorter ones. So a barrier with a long O–O is probably too high, and its choice between two mechanisms with unlike O–O lengths is unreliable. The products' complex is the lowest oxidised form that was found, which may lie further steps beyond the last saddle. In our own tests, three new searches in place of the one, with an earlier and less thorough way of following them up, moved 102 barriers by 4 kJ/mol (6%) on average, 13 of them by over 10, and by at most 26. Converging and vibrating the structures again in a triple-zeta basis on every atom moved 21 smaller cases' barriers by 1.2 kJ/mol (1.4%) on average, and by at most 4. The forces leave out the grid's response. Adding it, on a finer grid, moved 34 structures' free energies by 0.3 kJ/mol on average (0.4% of a typical barrier), and by at most 3.", "separate_reactants": {"about": "The zero of every level is the cluster alone at 1 mol/L, and the etchant together with its waters at 1 mol/L, each in the continuum. The etchant's waters are arranged as in a further search, for forms with fewer hydrogen bonds, whose softer vibrations lower the free energy. ", "cluster": {"centre": "Si2", "centre's_charge": 1.98, "centre's_neighbours": [{"atoms": "Si2–C1", "group": "CH₃, which leaves", "length_ang": 1.822, "bond_order": 0.84, "charge": -0.96}, {"atoms": "Si2–O3", "group": "OH", "length_ang": 1.622, "bond_order": 0.8, "charge": -0.91, "hydrogen_bonds_accepted": 0, "angle_from_the_leaving_atom": 112}, {"atoms": "Si2–F4", "group": "F", "length_ang": 1.613, "bond_order": 0.63, "charge": -0.59, "hydrogen_bonds_accepted": 0, "angle_from_the_leaving_atom": 112}, {"atoms": "Si2–F5", "group": "F", "length_ang": 1.613, "bond_order": 0.63, "charge": -0.59, "hydrogen_bonds_accepted": 0, "angle_from_the_leaving_atom": 112}], "highest_filled_eV": -12.235, "lowest_empty_eV": 0.772}, "etchant_with_its_waters": {"molecules": "HO₂⁻ + 3 H₂O", "highest_filled_eV": -8.871, "imaginary_modes_counted_as_real_per_cm": ["54i"]}}, "mechanism": "oxidation in several steps", "lowest_path_found": [{"point": "the reactants' complex", "molecules": "SiCH₃OF₂⁻ + H₂O₂ + 3 H₂O", "free_energy_at_25_C_kJ_per_mol": {"ωB97M-V": -5.9, "PBE0-D3(BJ)": -8.9, "r²SCAN-D4": -10.2, "LC-ωPBE-D3(BJ)": -2.1, "CCSD(T)": -6.3, "ωB97M-V in C-PCM": -14.5}, "energy_without_thermal_terms_by_ωB97M-V_kJ_per_mol": -79.8, "centre": "Si2", "centre's_charge": 1.91, "centre's_neighbours": [{"atoms": "Si2–C5", "group": "CH₃, which leaves", "length_ang": 1.842, "bond_order": 0.79, "charge": -0.96}, {"atoms": "Si2–O1", "group": "O", "length_ang": 1.577, "bond_order": 0.98, "charge": -1.04, "hydrogen_bonds_accepted": 3, "angle_from_the_leaving_atom": 118}, {"atoms": "Si2–F3", "group": "F", "length_ang": 1.634, "bond_order": 0.59, "charge": -0.6, "hydrogen_bonds_accepted": 0, "angle_from_the_leaving_atom": 108}, {"atoms": "Si2–F4", "group": "F", "length_ang": 1.634, "bond_order": 0.6, "charge": -0.6, "hydrogen_bonds_accepted": 0, "angle_from_the_leaving_atom": 108}]}, {"point": "saddle 1", "what": "Between the two ends of its descents, Si2–O6 forms.", "unstable_mode_per_cm": "73i", "that_mode_mostly_changes": ["Si2–O6"], "free_energy_at_25_C_kJ_per_mol": {"ωB97M-V": 36.4, "PBE0-D3(BJ)": 37.0, "r²SCAN-D4": 29.5, "LC-ωPBE-D3(BJ)": 43.4, "CCSD(T)": 38.8, "ωB97M-V in C-PCM": 32.6}, "energy_without_thermal_terms_by_ωB97M-V_kJ_per_mol": -36.7, "centre": "Si2", "centre's_charge": 1.93, "centre's_neighbours": [{"atoms": "Si2–C5", "group": "CH₃, which leaves", "length_ang": 1.837, "bond_order": 0.81, "charge": -0.95}, {"atoms": "Si2–O1", "group": "OH", "length_ang": 1.618, "bond_order": 0.82, "charge": -0.94, "hydrogen_bonds_accepted": 0, "angle_from_the_leaving_atom": 123}, {"atoms": "Si2–F3", "group": "F", "length_ang": 1.621, "bond_order": 0.61, "charge": -0.59, "hydrogen_bonds_accepted": 0, "angle_from_the_leaving_atom": 111}, {"atoms": "Si2–F4", "group": "F", "length_ang": 1.631, "bond_order": 0.6, "charge": -0.6, "hydrogen_bonds_accepted": 0, "angle_from_the_leaving_atom": 106}, {"atoms": "Si2–O6", "group": "O(O)", "length_ang": 2.848, "bond_order": 0.08, "charge": -0.58, "hydrogen_bonds_accepted": 2, "angle_from_the_leaving_atom": 80}]}, {"point": "intermediate 1", "what": "an adduct", "molecules": "SiCH₅O₃F₂⁻ + 3 H₂O", "free_energy_at_25_C_kJ_per_mol": {"ωB97M-V": 2.8, "PBE0-D3(BJ)": 8.2, "r²SCAN-D4": 1.9, "LC-ωPBE-D3(BJ)": 10.2, "CCSD(T)": 4.4, "ωB97M-V in C-PCM": -4.8}, "energy_without_thermal_terms_by_ωB97M-V_kJ_per_mol": -78.8, "centre": "Si2", "centre's_charge": 1.86, "centre's_neighbours": [{"atoms": "Si2–C5", "group": "CH₃, which leaves", "length_ang": 1.878, "bond_order": 0.75, "charge": -0.93}, {"atoms": "Si2–O1", "group": "OH", "length_ang": 1.671, "bond_order": 0.73, "charge": -0.94, "hydrogen_bonds_accepted": 0, "angle_from_the_leaving_atom": 124}, {"atoms": "Si2–F3", "group": "F", "length_ang": 1.661, "bond_order": 0.57, "charge": -0.62, "hydrogen_bonds_accepted": 0, "angle_from_the_leaving_atom": 120}, {"atoms": "Si2–F4", "group": "F", "length_ang": 1.729, "bond_order": 0.47, "charge": -0.67, "hydrogen_bonds_accepted": 0, "angle_from_the_leaving_atom": 91}, {"atoms": "Si2–O6", "group": "O(O)", "length_ang": 1.834, "bond_order": 0.48, "charge": -0.55, "hydrogen_bonds_accepted": 1, "angle_from_the_leaving_atom": 88}]}, {"point": "saddle 2", "what": "Between the two ends of its descents, C5–O6 forms, Si2–C5 breaks and O6–O7 breaks.", "unstable_mode_per_cm": "546i", "that_mode_mostly_changes": ["O6–O7", "C5–O6"], "free_energy_at_25_C_kJ_per_mol": {"ωB97M-V": 111.0, "PBE0-D3(BJ)": 92.0, "r²SCAN-D4": 45.8, "LC-ωPBE-D3(BJ)": 141.7, "CCSD(T)": 91.0, "ωB97M-V in C-PCM": 103.3}, "energy_without_thermal_terms_by_ωB97M-V_kJ_per_mol": 41.1, "centre": "Si2", "centre's_charge": 1.92, "centre's_neighbours": [{"atoms": "Si2–C5", "group": "CH₃, which leaves", "length_ang": 2.084, "bond_order": 0.42, "charge": -0.75}, {"atoms": "Si2–O1", "group": "OH", "length_ang": 1.648, "bond_order": 0.74, "charge": -0.95, "hydrogen_bonds_accepted": 0, "angle_from_the_leaving_atom": 93}, {"atoms": "Si2–F3", "group": "F", "length_ang": 1.665, "bond_order": 0.56, "charge": -0.62, "hydrogen_bonds_accepted": 0, "angle_from_the_leaving_atom": 167}, {"atoms": "Si2–F4", "group": "F", "length_ang": 1.646, "bond_order": 0.57, "charge": -0.61, "hydrogen_bonds_accepted": 0, "angle_from_the_leaving_atom": 89}, {"atoms": "Si2–O6", "group": "O(O)", "length_ang": 1.654, "bond_order": 0.69, "charge": -0.57, "hydrogen_bonds_accepted": 0, "angle_from_the_leaving_atom": 70}], "other_changing_bonds": [{"atoms": "C5–O6", "length_ang": 2.17, "bond_order": 0.33}, {"atoms": "O6–O7", "length_ang": 1.809, "bond_order": 0.58}], "other_imaginary_modes_counted_as_real_per_cm": ["39i"]}, {"point": "the products' complex", "molecules": "SiCH₅O₃F₂⁻ + 3 H₂O", "free_energy_at_25_C_kJ_per_mol": {"ωB97M-V": -352.1, "PBE0-D3(BJ)": -338.6, "r²SCAN-D4": -345.5, "LC-ωPBE-D3(BJ)": -345.6, "CCSD(T)": -358.8, "ωB97M-V in C-PCM": -356.5}, "energy_without_thermal_terms_by_ωB97M-V_kJ_per_mol": -441.4, "centre": "Si2", "centre's_charge": 1.94, "centre's_neighbours": [{"atoms": "Si2–C5", "group": "CH₃(O), which leaves", "length_ang": 2.775, "bond_order": 0, "charge": -0.21}, {"atoms": "Si2–O1", "group": "OH", "length_ang": 1.675, "bond_order": 0.71, "charge": -0.92, "hydrogen_bonds_accepted": 0}, {"atoms": "Si2–F3", "group": "F", "length_ang": 1.708, "bond_order": 0.49, "charge": -0.65, "hydrogen_bonds_accepted": 0}, {"atoms": "Si2–F4", "group": "F", "length_ang": 1.736, "bond_order": 0.46, "charge": -0.63, "hydrogen_bonds_accepted": 1}, {"atoms": "Si2–O6", "group": "O(C)", "length_ang": 1.679, "bond_order": 0.65, "charge": -0.74, "hydrogen_bonds_accepted": 1}, {"atoms": "Si2–O10", "group": "OH", "length_ang": 1.686, "bond_order": 0.68, "charge": -0.9, "hydrogen_bonds_accepted": 1}]}], "barrier": {"at_25_C_kJ_per_mol": {"ωB97M-V": 117.0, "PBE0-D3(BJ)": 100.9, "r²SCAN-D4": 56.0, "LC-ωPBE-D3(BJ)": 143.8, "CCSD(T)": 97.3, "ωB97M-V in C-PCM": 117.8}, "range_over_the_methods_kJ_per_mol": 87.8, "that_range_as_percent_of_ωB97M-V's_barrier": 75, "by_ωB97M-V_it_runs": "from the reactants' complex to saddle 2", "its_parts_by_ωB97M-V_kJ_per_mol": {"energy_in_a_vacuum": 132.0, "the_continuum": -11.0, "zero_point_energy": -6.9, "thermal_enthalpy": -0.7, "minus_T_times_entropy": 3.6}, "the_same_rise_by_the_structures'_B3LYP-D4_kJ_per_mol": 102.0}, "rates": [{"celsius": 25, "barrier_by_ωB97M-V_kJ_per_mol": 117.0, "log10_of_the_rate_per_second_with_1_mol_per_L_of_etchant": {"ωB97M-V": -7.7, "PBE0-D3(BJ)": -4.9, "r²SCAN-D4": 3.0, "LC-ωPBE-D3(BJ)": -12.4, "CCSD(T)": -4.3, "ωB97M-V in C-PCM": -7.8}, "log10_of_the_dilute_rate_constant_from_the_separate_reactants_by_ωB97M-V_L_per_mol_s": -6.7}, {"celsius": 80, "barrier_by_ωB97M-V_kJ_per_mol": 122.3, "log10_of_the_rate_per_second_with_1_mol_per_L_of_etchant": {"ωB97M-V": -5.2, "PBE0-D3(BJ)": -2.4, "r²SCAN-D4": 4.4, "LC-ωPBE-D3(BJ)": -9.8, "CCSD(T)": -2.3, "ωB97M-V in C-PCM": -4.6}}], "net_reaction": {"about": "That bond's reaction with the neutral reagent, between separate molecules in the continuum with no explicit water, each at 1 mol/L but for water, which is pure. The path's own products may differ from these, as by taking up water. Against eight measured equilibria, ωB97M-V's net reactions are 28 kJ/mol (109%) too favourable for the four in which HF replaces a borate's OH, and 6 (47%) off on average for the rest.", "smiles": "C[Si](O)(F)F + OO >> CO[Si](O)(F)F + O", "free_energy_at_25_C_kJ_per_mol": {"ωB97M-V": -315.1, "PBE0-D3(BJ)": -308.8, "r²SCAN-D4": -312.2, "LC-ωPBE-D3(BJ)": -313.8, "CCSD(T)": -326.3, "ωB97M-V in C-PCM": -317.6}, "energy_without_thermal_terms_by_ωB97M-V_kJ_per_mol": -331.2}, "starts_in_the_search": 8289, "series": ["Si–CH₃, with OH or F on the centre, in which what changes is the number of F groups on the centre", "Si(OH)F₂–CH₃ with each etchant"], "structures_ang": {"the separate cluster": ["C -0.295 -0.477 1.139", "Si 0.006 0.411 -0.424", "O 0.866 -0.481 -1.469", "F 0.760 1.815 -0.174", "F -1.375 0.869 -1.122", "H -0.881 0.151 1.828", "H 0.661 -0.735 1.622", "H -0.852 -1.408 0.948", "H 1.111 -0.146 -2.347"], "the reactants' complex": ["O 0.141 -0.573 0.364", "Si -0.166 -2.116 0.468", "F 1.139 -2.933 1.014", "F -1.240 -2.415 1.662", "C -0.762 -2.975 -1.048", "O 0.837 1.942 -1.622", "O -0.085 0.850 -1.830", "O -0.506 3.385 0.192", "O 2.592 0.587 0.230", "O -0.859 1.318 1.911", "H 0.330 2.540 -1.000", "H -1.706 -2.525 -1.395", "H -0.020 -2.878 -1.857", "H -0.935 -4.047 -0.861", "H 0.020 0.284 -0.999", "H -1.386 3.666 -0.103", "H -0.673 2.670 0.864", "H 2.271 1.207 -0.452", "H 1.773 0.058 0.397", "H -0.289 1.389 2.691", "H -0.474 0.564 1.372"], "saddle 1": ["O -1.572 1.201 0.896", "Si -0.678 1.971 -0.211", "F -1.287 1.803 -1.703", "F -1.054 3.528 0.094", "C 1.158 1.890 -0.230", "O -0.296 -0.826 -0.586", "O -1.345 -1.303 0.323", "O -1.364 -0.967 -2.964", "O 0.207 -2.657 2.179", "O 1.982 -1.434 0.519", "H -1.581 0.198 0.821", "H 1.569 2.870 -0.520", "H 1.539 1.638 0.772", "H 1.515 1.131 -0.937", "H -0.852 -1.814 1.015", "H -1.642 -0.055 -3.130", "H -0.953 -0.925 -2.039", "H 0.996 -2.248 1.740", "H 0.159 -2.240 3.053", "H 1.122 -1.147 0.058", "H 2.376 -0.613 0.850"], "intermediate 1": ["O 1.043 1.614 -0.864", "Si -0.548 1.418 -1.334", "F -0.783 1.120 -2.950", "F -0.631 3.108 -1.689", "C -2.018 1.540 -0.172", "O -0.554 -0.391 -1.032", "O 0.411 -1.166 -1.797", "O 1.400 -1.699 2.344", "O 2.377 -0.694 0.029", "O -1.028 -1.856 1.149", "H 1.508 0.825 -0.519", "H -1.833 2.333 0.572", "H -2.907 1.846 -0.749", "H -2.262 0.612 0.362", "H 1.201 -1.151 -1.201", "H 0.468 -1.751 2.001", "H 1.373 -1.036 3.051", "H 3.320 -0.881 -0.091", "H 2.123 -1.060 0.917", "H -1.770 -1.453 1.624", "H -0.890 -1.277 0.347"], "saddle 2": ["O 0.534 -0.426 1.991", "Si 1.078 -0.017 0.490", "F 0.237 1.410 0.322", "F 2.527 0.762 0.535", "C 2.082 -1.824 0.225", "O 0.543 -0.768 -0.884", "O -0.775 0.055 -1.809", "O 0.797 1.950 -2.949", "O -1.937 0.582 2.564", "O -2.765 0.177 -0.007", "H -0.300 0.024 2.278", "H 2.784 -1.840 -0.615", "H 1.465 -2.727 0.261", "H 2.630 -1.707 1.176", "H -0.900 -0.684 -2.427", "H 1.331 2.311 -2.226", "H 0.225 1.261 -2.519", "H -1.982 1.535 2.731", "H -2.275 0.466 1.638", "H -2.025 0.102 -0.676", "H -3.274 -0.642 -0.100"], "the products' complex": ["O 2.189 0.712 1.853", "Si 0.642 0.411 1.287", "F 0.074 1.717 2.228", "F 1.225 -0.950 0.380", "C -0.403 2.400 -0.341", "O 0.138 1.095 -0.162", "O -1.135 -0.588 -1.939", "O 1.133 -2.289 -1.983", "O -2.217 -1.926 0.312", "O -0.405 -0.652 2.072", "H 2.851 0.101 1.499", "H 0.281 3.175 0.038", "H -0.550 2.557 -1.420", "H -1.374 2.508 0.168", "H -0.429 -1.228 -2.167", "H 1.861 -1.991 -2.550", "H 1.271 -1.824 -1.131", "H -1.600 -1.540 0.970", "H -0.675 0.035 -1.327", "H -0.945 -0.215 2.746", "H -1.932 -1.509 -0.532"]}, "run_times": ["search by a learned potential (OrbMol-v2) plus a model of solvation, 2 runs (12 to 21 atoms): 329 to 893 s each on 16 vCPUs (AMD EPYC, Intel Xeon).", "convergence of saddles, with the descents to their ends, by B3LYP-D4 in C-PCM water, in PySCF, 2 runs (21 atoms): 389 to 571 s each on 8 vCPUs (AMD EPYC).", "relaxation of the lowest candidates by B3LYP-D4 in C-PCM water, in PySCF, 3 runs (21 atoms): 215 to 468 s each on 8 vCPUs (AMD EPYC, Intel Xeon).", "vibrations by B3LYP-D4 in C-PCM water, in PySCF, 5 runs (21 atoms): 283 to 413 s each on 16 vCPUs (AMD EPYC).", "search by a learned potential (OrbMol-v2) plus a model of solvation, 4 runs (3 to 10 atoms): 10 to 208 s each on 4 vCPUs (AMD EPYC, Intel Xeon).", "relaxation of the lowest candidates by B3LYP-D4 in C-PCM water, in PySCF, 5 runs (3 to 12 atoms): 17 to 139 s each on 4 vCPUs (AMD EPYC, Intel Xeon).", "vibrations by B3LYP-D4 in C-PCM water, in PySCF, 5 runs (3 to 12 atoms): 7 to 170 s each on 4 vCPUs (AMD EPYC, Intel Xeon).", "def2-TZVPD single points in PySCF, in four functionals in SMD water, and in ωB97M-V also in C-PCM and a vacuum, 10 runs (3 to 21 atoms): 18 to 653 s each on 4 vCPUs (AMD EPYC, Intel Xeon)."]}